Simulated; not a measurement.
{"material": "I4/mmm PbF₄(001) on R-3m NiBr₂(0001)", "family": "junctions of semiconductors and insulators", "design": {"substrate": "NiBr2", "film": "PbF4", "fit": 1}, "method": "One abrupt interface between two stoichiometric slabs in vacuum, at 0 K, with the film strained to the substrate. Indices are on the axes of each space group's standard setting. Each crystal was relaxed beforehand in r²SCAN+rVV10 in VASP. The learned potential PET-MAD ranked its faces and endings, and with D3 chose the arrangement, and but for magnetic metals and some other magnets set the film's thinning and inner displacements and each slab's far face, which DFT holds as they are. r²SCAN+rVV10 in our DFT code (PAW, 480 eV, dipole correction) relaxed up to 6 Å on each side of the interface, and the same atoms of each slab alone, for up to three pairs of endings. The values are those of the pair with the highest work of separation less the cost of its two cuts, which is the potential's less what the bare slabs gain in DFT. Band edges are those of the unstrained bulk crystals in HSE06, plus any spin–orbit shift from r²SCAN in VASP, lined up by the atoms' potentials in each slab's middle, and followed to the interface along any field there.", "check_against_measurements": {"summary": "The valence offsets were compared with published measurements on 103 pairs, whatever face was measured, and the conduction offsets on 40, many of them derived from measured gaps. They were 0.91 and 0.93 eV off (root mean square). Half of the valence offsets were within 0.38 eV, but 19 missed by over 1 eV, and the worst by 3.9 eV. Sorted afterwards, those with a face that is said to be made neutral by a partly filled plane, or with a warning of a field, did no better than predicting no change, and those with a gap of over 6 eV were about 1.2 eV off. The work and the dipole are unchecked. About a fifth of the library was added after this comparison: most of its magnets, ordered alloys and semimetals, every crystal of over 24 atoms, and those with Pr, Nd or a noble gas.", "properties": {"valence offset": {"bar": "missed, with a mean error in a change of 0.92 eV, against a bar of 0.35 and 1.76 for predicting no change", "least_change_taken_as_resolved": "0.95 eV"}, "conduction offset": {"bar": "missed, with a mean error in a change of 0.70 eV, against a bar of 0.35 and 1.42 for predicting no change", "least_change_taken_as_resolved": "0.95 eV"}}}, "known_limit": "Our DFT code often warns that a k-mesh, which is shifted off Γ, lacks the crystal's symmetry. For 107 bulk crystals with that warning, the HSE06 gaps were within 0.1 eV of VASP's. Its effect on the slabs is untested.", "warnings": ["HSE06 can miss a magnet's gap by over 1 eV. It makes those of iron(III)'s and chromium(III)'s oxides too wide, and those of manganese(II)'s compounds too narrow.", "Nothing tests how far the two crystals would react in time, or whether this interface could be grown. Other faces, endings or oxygen contents can give very different values."], "caution": "Some of these results are doubtful; see the notes after them.", "substrate": {"formula": "NiBr2", "space_group": "R-3m", "lattice_lengths_A": [3.643, 3.643, 18.213], "face": "(0001)", "cells_in_the_ending": 1, "outer_planes_before_relaxing": "Br, Ni at 1.4 Å, Br at 2.8 Å", "on_the_relaxed_bare_face": "each element's outermost atom lies at a depth of 0.0 Å for Br and 1.4 Å for Ni", "hse06_gap_eV": 3.28, "r2scan_rvv10_gap_without_spin_orbit_coupling_eV": 1.82, "spin_orbit_coupling_included": true, "bare_ionisation_energy_eV": 7.15, "bare_electron_affinity_eV": 3.87}, "film": {"formula": "PbF4", "space_group": "I4/mmm", "lattice_lengths_A": [4.281, 4.281, 7.691], "face": "(001)", "cells_in_the_ending": 1, "outer_planes_before_relaxing": "F, PbF₂ at 2.0 Å", "on_the_relaxed_bare_face": "each element's outermost atom lies at a depth of 0.0 Å for F and 1.9 Å for Pb", "note": "The lattice lengths are the unstrained crystal's, and the bare levels the strained film's.", "hse06_gap_eV": 3.76, "r2scan_rvv10_gap_without_spin_orbit_coupling_eV": 2.58, "spin_orbit_coupling_included": true, "bare_ionisation_energy_eV": 11.99, "bare_electron_affinity_eV": 8.24}, "fit": "3 cells of PbF₄(001) on 5 of NiBr₂(0001), with [110] along [1-100], in 57.5 Å² and 120 atoms; the film is strained by +4.2% and +0.3% in the plane and −0.6% along its normal", "values": {"valence_offset_eV": -2.99, "conduction_offset_eV": -2.51, "work_of_separation_J_per_m2": 0.2, "shortest_distance_across_A": 3.02, "interface_dipole_eV": 1.85, "alignment": "staggered (type II), with the lower conduction edge in PbF₄ and the higher valence edge in NiBr₂"}, "standard_errors": {"valence_offset_eV": 0.2, "conduction_offset_eV": 0.2, "interface_dipole_eV": 0.2}, "definitions": {"valence_offset_eV": "The film's valence edge less the substrate's.", "conduction_offset_eV": "The film's conduction edge less the substrate's.", "work_of_separation_J_per_m2": "The energy to part the interface into two relaxed slabs, with the film still strained.", "shortest_distance_across_A": "The shortest distance between an atom of the substrate and one of the film.", "interface_dipole_eV": "How far joining raises the film's levels against the substrate's, from where a common vacuum level puts them.", "standard_errors": "Rough allowances for tied endings, a field in a slab, charge in r²SCAN's bands or a semimetal's gap on the k-mesh. They aren't statistical, and leave out the method's own error."}, "search": ["the learned potential PET-MAD, with D3's dispersion, relaxed 32 placings, and has a work of separation of 0.33 J/m² for this one", "NiBr₂ ends, before relaxing and in one cell of its face, in Br, Ni at 1.4 Å, Br at 2.8 Å", "PbF₄ ends, before relaxing and in one cell of its face, in F, PbF₂ at 2.0 Å", "the potential has no spin, and was given Mg in place of Ni", "in the search, magnetic NiBr₂ kept its bulk's structure throughout"], "other_endings": [], "bonding": "shortest distance across 3.02 Å (F–Br, the film's atom first); contacts within 1.17 times their covalent radii and 0.7 Å of both atoms' shortest: none", "magnetism": ["bulk NiBr₂ is antiferromagnetic, with 1.5 µB on Ni, which came lowest from 4 collinear starts in VASP's r²SCAN before it was relaxed, by 5 meV for each magnetic atom; longer and non-collinear orders weren't tried, and the real crystal's may differ", "in our DFT code's spheres, which differ from VASP's, its magnetic atoms nearest the interface have 1.5 µB on Ni, against 1.5 µB on Ni at the bare face; inside the slab they have 1.5 µB on Ni", "NiBr₂'s cells are counted as magnetic ones, and its slab's moments needn't cancel", "NiBr₂'s spin–orbit shifts are for one arbitrary direction of its spins", "with spins started as in the bulk, the joined cell has 9.8 µB, and its parts 10.0"], "moments_of_the_structures_atoms_bohr_magnetons": [0.17, 1.53, 0.17, -0.17, -1.53, -0.17, 0.16, 1.52, 0.17, 0.17, 1.53, 0.17, -0.17, -1.53, -0.17, 0.16, 1.52, 0.17, 0.17, 1.53, 0.17, -0.17, -1.53, -0.17, 0.16, 1.52, 0.17, 0.17, 1.53, 0.17, -0.17, -1.53, -0.17, 0.16, 1.52, 0.17, 0.17, 1.53, 0.17, -0.17, -1.53, -0.17, 0.16, 1.52, 0.17, -0.0, -0.0, -0.0, -0.0, -0.0, -0.0, -0.0, -0.0, -0.0, -0.0, -0.0, -0.0, -0.0, 0.0, -0.0, -0.0, -0.0, 0.0, 0.0, 0.0, -0.0, 0.0, 0.0, 0.0, 0.0, -0.0, -0.0, -0.0, -0.0, -0.0, -0.0, -0.0, -0.0, -0.0, -0.0, -0.0, -0.0, -0.0, 0.0, -0.0, -0.0, -0.0, 0.0, 0.0, 0.0, -0.0, 0.0, 0.0, 0.0, 0.0, -0.0, -0.0, -0.0, -0.0, -0.0, -0.0, -0.0, -0.0, -0.0, -0.0, -0.0, -0.0, -0.0, 0.0, -0.0, -0.0, -0.0, 0.0, 0.0, 0.0, -0.0, 0.0, 0.0, 0.0, 0.0], "structure": {"cell_A": [[0.0, 6.31, 0.0], [-9.107, -3.155, 0.0], [0.0, 0.0, 50.4]], "symbols": "Br Ni Br Br Ni Br Br Ni Br Br Ni Br Br Ni Br Br Ni Br Br Ni Br Br Ni Br Br Ni Br Br Ni Br Br Ni Br Br Ni Br Br Ni Br Br Ni Br Br Ni Br F Pb F F F F Pb F F F F Pb F F F F Pb F F F F Pb F F F F Pb F F F F Pb F F F F Pb F F F F Pb F F F F Pb F F F F Pb F F F F Pb F F F F Pb F F F F Pb F F F F Pb F F F", "substrate_atoms": 45, "positions_from_the_learned_potential_A": [[-7.29, 0.0, 6.7], [-5.46, 1.05, 8.12], [-7.29, 2.1, 9.54], [-5.46, 1.05, 12.77], [-7.29, 2.1, 14.19], [-7.29, 0.0, 15.61], [-7.29, 2.1, 18.84], [-7.29, 0.0, 20.26], [-5.46, 1.05, 21.68], [-3.64, 0.0, 6.7], [-1.82, 1.05, 8.12], [-3.64, 2.1, 9.54], [-1.82, 1.05, 12.77], [-3.64, 2.1, 14.19], [-3.64, 0.0, 15.61], [-3.64, 2.1, 18.84], [-3.64, 0.0, 20.26], [-1.82, 1.05, 21.68], [-5.46, 3.15, 6.7], [-3.64, 4.21, 8.12], [-5.46, -1.05, 9.54], [-3.64, 4.21, 12.77], [-5.46, -1.05, 14.19], [-5.46, 3.15, 15.61], [-5.46, -1.05, 18.84], [-5.46, 3.15, 20.26], [-3.64, 4.21, 21.68], [-9.11, 3.15, 6.7], [-7.29, -2.1, 8.12], [-9.11, -1.05, 9.54], [-7.29, -2.1, 12.77], [-9.11, -1.05, 14.19], [-9.11, 3.15, 15.61], [-9.11, -1.05, 18.84], [0.0, 0.0, 20.26], [-7.29, -2.1, 21.68], [-1.82, 3.15, 6.7], [-9.11, 1.05, 8.12], [-1.82, 5.26, 9.54], [-9.11, 1.05, 12.77], [-1.82, 5.26, 14.19], [-1.82, 3.15, 15.61], [-1.82, 5.26, 18.84], [-1.82, 3.15, 20.26], [-0.0, 4.21, 21.68], [-3.12, 2.61, 43.7], [-3.11, 2.61, 41.75], [-1.59, 4.18, 41.78], [-4.63, 4.19, 41.77], [-3.12, -0.55, 39.71], [-3.11, 2.62, 39.78], [-3.12, -0.54, 37.74], [-4.64, 4.19, 37.74], [-1.6, 4.19, 37.74], [-3.12, 2.61, 35.9], [-3.12, -0.54, 35.77], [-3.12, 2.61, 33.92], [-1.6, 4.19, 33.92], [-4.64, 4.19, 33.92], [-3.12, -0.54, 32.08], [-3.12, 2.61, 31.95], [-3.12, -0.54, 30.1], [-4.64, 4.19, 30.1], [-1.6, 4.19, 30.1], [-3.12, 2.63, 28.14], [-3.12, -0.54, 28.12], [-3.12, 2.6, 26.18], [-1.59, 4.17, 26.03], [-4.62, 4.19, 26.06], [-3.12, 2.54, 24.21], [-0.09, 5.76, 43.7], [-0.08, 5.76, 41.75], [-7.66, -2.13, 41.78], [-1.6, 1.03, 41.77], [-0.08, 2.61, 39.71], [-0.08, 5.77, 39.78], [-0.08, 2.61, 37.74], [-1.6, 1.03, 37.74], [-7.67, -2.12, 37.74], [-0.08, 5.77, 35.9], [-0.08, 2.61, 35.77], [-0.08, 5.77, 33.92], [-7.67, -2.12, 33.92], [-1.6, 1.03, 33.92], [-0.08, 2.61, 32.08], [-0.08, 5.77, 31.95], [-0.08, 2.61, 30.1], [-1.6, 1.03, 30.1], [-7.67, -2.12, 30.1], [-0.08, 5.73, 28.15], [-0.08, 2.6, 28.12], [-0.08, 5.76, 26.19], [-7.66, -2.13, 26.09], [-1.61, 1.02, 26.1], [-0.09, 5.84, 24.22], [-6.16, -0.55, 43.7], [-6.15, -0.54, 41.75], [-4.63, 1.03, 41.78], [-7.67, 1.03, 41.77], [-6.15, 2.61, 39.71], [-6.15, -0.54, 39.78], [-6.15, 2.61, 37.74], [-7.67, 1.03, 37.74], [-4.64, 1.03, 37.74], [-6.15, -0.54, 35.9], [-6.15, 2.61, 35.77], [-6.15, -0.54, 33.92], [-4.64, 1.03, 33.92], [-7.67, 1.03, 33.92], [-6.15, 2.61, 32.08], [-6.15, -0.54, 31.95], [-6.15, 2.61, 30.1], [-7.67, 1.03, 30.1], [-4.64, 1.03, 30.1], [-6.15, -0.53, 28.14], [-6.16, 2.61, 28.12], [-6.15, -0.55, 26.18], [-4.65, 1.03, 26.06], [-7.68, 1.02, 26.03], [-6.15, -0.59, 24.21]], "relaxed_positions_A": [[-7.29, 0.0, 6.7], [-5.46, 1.05, 8.12], [-7.29, 2.1, 9.54], [-5.46, 1.05, 12.77], [-7.29, 2.1, 14.19], [-7.29, 0.0, 15.61], [-7.29, 2.1, 18.85], [-7.28, -0.0, 20.27], [-5.46, 1.06, 21.68], [-3.64, 0.0, 6.7], [-1.82, 1.05, 8.12], [-3.64, 2.1, 9.54], [-1.82, 1.05, 12.77], [-3.64, 2.1, 14.19], [-3.64, 0.0, 15.61], [-3.64, 2.1, 18.85], [-3.64, 0.0, 20.27], [-1.82, 1.05, 21.68], [-5.46, 3.15, 6.7], [-3.64, 4.21, 8.12], [-5.46, -1.05, 9.54], [-3.64, 4.21, 12.77], [-5.46, -1.05, 14.19], [-5.46, 3.15, 15.61], [-5.47, -1.05, 18.85], [-5.46, 3.16, 20.27], [-3.65, 4.22, 21.68], [-9.11, 3.15, 6.7], [-7.29, -2.1, 8.12], [-9.11, -1.05, 9.54], [-7.29, -2.1, 12.77], [-9.11, -1.05, 14.19], [-9.11, 3.15, 15.61], [-9.11, -1.06, 18.85], [-0.0, -0.0, 20.27], [-7.29, -2.11, 21.68], [-1.82, 3.15, 6.7], [-9.11, 1.05, 8.12], [-1.82, 5.26, 9.54], [-9.11, 1.05, 12.77], [-1.82, 5.26, 14.19], [-1.82, 3.15, 15.61], [-1.82, 5.26, 18.85], [-1.82, 3.15, 20.27], [0.0, 4.2, 21.68], [-3.12, 2.6, 43.65], [-3.11, 2.61, 41.7], [-1.59, 4.18, 41.73], [-4.63, 4.19, 41.73], [-3.12, -0.55, 39.66], [-3.11, 2.61, 39.73], [-3.12, -0.54, 37.7], [-4.64, 4.19, 37.7], [-1.6, 4.19, 37.7], [-3.12, 2.61, 35.85], [-3.12, -0.55, 35.72], [-3.12, 2.61, 33.88], [-1.6, 4.19, 33.88], [-4.64, 4.19, 33.88], [-3.12, -0.55, 32.03], [-3.12, 2.61, 31.9], [-3.12, -0.54, 30.05], [-4.64, 4.19, 30.05], [-1.6, 4.19, 30.05], [-3.12, 2.63, 28.14], [-3.12, -0.54, 28.08], [-3.12, 2.6, 26.18], [-1.6, 4.18, 26.05], [-4.63, 4.19, 26.08], [-3.12, 2.56, 24.21], [-0.09, 5.76, 43.65], [-0.08, 5.76, 41.7], [-7.67, -2.13, 41.73], [-1.6, 1.03, 41.73], [-0.08, 2.6, 39.66], [-0.08, 5.77, 39.73], [-0.08, 2.61, 37.7], [-1.6, 1.03, 37.7], [-7.67, -2.12, 37.7], [-0.08, 5.76, 35.85], [-0.08, 2.61, 35.72], [-0.08, 5.77, 33.88], [-7.67, -2.12, 33.88], [-1.6, 1.03, 33.88], [-0.08, 2.61, 32.03], [-0.08, 5.76, 31.9], [-0.08, 2.61, 30.05], [-1.6, 1.03, 30.05], [-7.67, -2.12, 30.05], [-0.08, 5.73, 28.15], [-0.09, 2.61, 28.08], [-0.08, 5.76, 26.18], [-7.67, -2.13, 26.11], [-1.6, 1.03, 26.12], [-0.09, 5.83, 24.22], [-6.16, -0.55, 43.65], [-6.15, -0.55, 41.7], [-4.63, 1.03, 41.73], [-7.67, 1.03, 41.73], [-6.15, 2.6, 39.66], [-6.15, -0.54, 39.73], [-6.16, 2.61, 37.7], [-7.67, 1.03, 37.7], [-4.64, 1.03, 37.7], [-6.16, -0.55, 35.85], [-6.16, 2.61, 35.72], [-6.16, -0.54, 33.88], [-4.64, 1.03, 33.88], [-7.67, 1.03, 33.88], [-6.16, 2.61, 32.03], [-6.16, -0.55, 31.9], [-6.16, 2.61, 30.05], [-7.67, 1.03, 30.05], [-4.64, 1.03, 30.05], [-6.15, -0.54, 28.14], [-6.16, 2.61, 28.08], [-6.16, -0.55, 26.18], [-4.65, 1.03, 26.08], [-7.68, 1.02, 26.06], [-6.16, -0.58, 24.21]], "largest_force_eV_per_A": 0.054}, "notes_on_the_results": {"warnings": ["In r²SCAN's narrower gaps the two crystals' bands overlap, so charge that passes between them may make the offsets too small.", "The calculated cell of PbF₄ differs in shape from its measured one by over 5%, so the fit and the strains may not be the real crystal's."]}, "run_times": ["structure search with the learned potential PET-MAD and D3 (120 atoms): 289 s on 16 vCPUs (AMD EPYC).", "r²SCAN+rVV10 potentials and edges of a bulk crystal in our DFT code, 2 runs (5 to 6 atoms): 5 to 11 s each on 16 vCPUs (AMD EPYC, Intel Xeon).", "HSE06 band edges of a bulk crystal in our DFT code, 2 runs (5 to 6 atoms): 6 to 20 s each on 16 vCPUs (AMD EPYC, Intel Xeon).", "r²SCAN+rVV10 relaxation of a slab in our DFT code, 3 runs (45 to 120 atoms): 42 to 1,300 s each on 16 vCPUs (AMD EPYC, Intel Xeon).", "r²SCAN+rVV10 single point of a slab in our DFT code, 3 runs (45 to 120 atoms): 20 to 224 s each on 16 vCPUs (AMD EPYC, Intel Xeon)."]}